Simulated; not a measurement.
{"formula": "InGa7N8", "space_group": "Cm", "property": "point defect", "of": {"defect": "Mg on In's site"}, "method": {"name": "r²SCAN supercell at one k-point, searched from several starting structures in PBEsol, relaxed in VASP, given its energies by single points in our DFT code, corrected for its size, and set against HSE06's band edges", "program": "VASP 6.6.1 for the supercells' structures, with our DFT code for their energies, our DFT code for the band edges and the permittivity, and pydefect 0.10.1 for the correction", "known_error": "Twenty-four acceptors' levels were 0.26 eV from measured ones on average, and mostly too deep; formation energies were 0.5 eV off for Schottky and Frenkel pairs, nearly all in halides, and a like calculation of neutral oxygen vacancies was 0.8 eV off. All those tests but the oxygen vacancies' had VASP's energies for the supercells, and not our DFT code's. The cells weren't relaxed again in our DFT code, which would usually change the energies only slightly."}, "notes": ["Charges from +1 to −1 were calculated, in a supercell of 64 atoms whose images lie 10.0 Å apart. There, at one mean-value k-point, away from Γ, VASP relaxed six defect structures with PBEsol, and then, with r²SCAN, the best at each charge that the defect held. A relaxation stops, often at its first step in the second functional, once it is predicted to gain under 4 meV more in the first or 8 meV in the second, and that gain is counted. One that runs out of steps may have up to 50 meV left. The size correction (after Kumagai and Oba) uses a static permittivity of 10.0 to 11.0 by axis.", "The remaining notes are on the crystal's structure and ground state.", "The gap in r²SCAN is typically 20 to 30% too narrow, by our tests."], "caution": "Some of these results are doubtful; see the notes after them.", "structure": {"cell": {"a": 10.509, "b": 6.455, "c": 7.669, "beta": 133.15}, "sites": [["In", "2a", 0, 0, 0], ["Ga", "2a", 0.0865, 0, 0.6668], ["Ga", "2a", 0.501, 0, 0.0054], ["Ga", "2a", 0.578, 0, 0.6665], ["Ga", "4b", 0.2498, 0.2524, 0.5026], ["Ga", "4b", 0.3363, 0.2496, 0.1729], ["N", "2a", 0.2018, 0, 0.0009], ["N", "2a", 0.2747, 0, 0.6686], ["N", "2a", 0.69, 0, 0.0039], ["N", "2a", 0.7544, 0, 0.6489], ["N", "4b", 0.0246, 0.2636, 0.1807], ["N", "4b", 0.4376, 0.2522, 0.5038]], "relaxed_in": "r²SCAN", "starting_structure": "an ordered model of a disordered alloy, made by putting other elements into a structure from the Materials Project or the Crystallography Open Database and relaxing it with the learned potential PET-OMat"}, "values": {"host_band_gap_eV": 2.69, "stable_charges": [0, -1], "transition_levels": [{"charges": "0/-1", "above_valence_band_eV": 0.12, "below_conduction_band_eV": 2.57, "kind": "shallow acceptor"}], "formation_energy_with_fermi_level_at_valence_band_top_eV": {"0": 1.65, "-1": 1.77}, "formation_energy_with_fermi_level_in_mid_gap_eV": 0.43, "growth_for_these_energies": {"chemical_potentials_from_elements_at_0_K_eV": {"Mg": -1.4, "In": 0.0}, "in_equilibrium_with": ["the phases into which the crystal would decompose, in its place", "elemental In", "solid GaN from the Materials Project", "solid Mg₃N₂ from the Materials Project"]}}, "ground_state": {"method": "r²SCAN", "program": "our DFT code", "energy_above_hull_meV_per_atom": 30, "magnetic_order": "none"}, "notes_on_the_results": {"notes": ["Aligned by the mean electrostatic potential, HSE06's valence-band top lies 0.55 eV below r²SCAN's, and its conduction-band bottom 0.28 eV above r²SCAN's, whose gap is 1.87 eV with the supercell's settings. Unless it is said below, a deep level stays put while those edges move, so its depth changes by that edge's shift.", "The formation energies and levels are from single points in our DFT code with r²SCAN, at the same k-point, on the structures that VASP relaxed: the perfect cell's and the defect's at a charge of −1. The elements' energies are our DFT code's too, as the chemical potentials are. The structures, the spins, the orbitals that decide which states count and the band masses are VASP's. So are r²SCAN's own gap and band edges above.", "The level (0/−1) is shallow: no deeper state of its hole was found by a search that began in PBEsol, and a hydrogen-like model with a calculated band mass of 0.91 free-electron masses binds it by roughly 0.12 eV.", "At a charge of −1, it has 4 N at 2.02 to 2.04 Å, where In had 4 N at 2.10 Å.", "By these energies the crystal can't form from N₂ at 1000 K and 1 bar (−1.03 eV for N), so, of the growths that its competing phases allow, the one that needs the least of that gas is taken, whether or not it is the best. These energies put the crystal 30 meV per atom above its competing phases of other formulas, which is within the functional's error, so it is taken as level with them, which narrows the chemical potentials' range or fixes them.", "With the Fermi level less than 0.92 eV below the conduction-band bottom its energy is below zero, so it would form until it had pushed the Fermi level back.", "Only the nearest neighbours are listed, so longer bonds may be left out. HSE06 often makes so wide a gap too narrow, by a few tenths of an eV or, in the widest, by over 2 eV, so levels may lie further from one edge or both than is given, and one just inside the true gap may be missed. The edges' error also passes into the formation energies of charged states, and of those with a shallow or localised carrier."]}, "run_times": {"this_property": ["Our DFT code, r²SCAN single point, 3 runs: from 10 s (16 atoms, 45 k-points) to 57 s (64 atoms, 1 k-point, charged cell) on 4 vCPUs, summing to 1.8 min.", "Our DFT code, HSE06 single point (16 atoms, 45 k-points): 62 s on 16 vCPUs (AMD EPYC).", "Our DFT code, r²SCAN single point with band energies (16 atoms, 100 k-points, bands at 4 k-points): 15 s on 4 vCPUs (AMD EPYC).", "Our DFT code, r²SCAN DFPT Γ-point phonons, permittivity and Born charges with their ground state (16 atoms, 96 k-points, 336-point k-mesh for the density and further k-points of its own for the field's response): 2.1 min on 16 vCPUs (AMD EPYC).", "pydefect, finite-size charge corrections, 7 runs: 2 s each on 4 vCPUs (Intel Xeon), summing to 14 s.", "Its runs, timed or not, include those on the perfect crystal, and any on an element, but not those behind its hull of competing phases."]}}